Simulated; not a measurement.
{"formula": "BaRh12Si6", "space_group": "R-3m", "property": "orbital make-up of the electronic states", "method": {"name": "r²SCAN, with Löwdin's projections of the states", "program": "our DFT code", "known_error": "In our tests on 61 crystals, our DFT code and VASP agreed within 0.05 eV on a centre and 1 point on a share nine times in ten, but another choice of orbitals often changes a share by 10 to 60% of itself, and typically moves a centre by 0.1 eV, or by 0.3 for an early metal's d and 0.7 for a metal's p."}, "notes": ["Our DFT code projects the states on free atoms' orbitals, made orthogonal by Löwdin's method, and our own script averages over energy, so counts and shares are approximate.", "A shell's centre is the mean energy of the middle 80% of its filled states, over all its element's atoms, and its marks are the means around their 10% and 90% points. Its count includes its share of the bonds, so a formally empty shell has one too.", "Energies are from the Fermi level, and states are counted down to −12 eV, or −17 for Ba 5p and Si 3p. A shell may have gaps between its marks, so its centre is a mean and needn't be a level. Weight in a distant band can pull a mark far out, and the centre too.", "Densities of states are of both spins, and are converged to about 5%, except beside narrow peaks and in dips. Those at the Fermi level are averaged over about 0.1 eV, so beside a steep edge they take in its tail.", "The rest of the states lies in shells that aren't named, such as most elements' outer s, or in no orbital, as between the atoms. Most metals' empty p shells aren't projected on, so their neighbours' counts and shares take in part of that weight.", "The empty d shell of Ba is projected on for the shares, and not for the counts.", "The d shell of Ba is wide enough to take in part of the neighbours' states, so its weight at the Fermi level can be too high.", "These states are calculated without spin–orbit coupling, which would split Ba 5p."], "values": {"filled_shells": {"Ba 5p": {"electrons_per_atom": 6.0, "centre_eV": -13.14, "lower_mark_eV": -13.2, "upper_mark_eV": -12.5}, "Rh 4d": {"electrons_per_atom": 8.4, "centre_eV": -2.8, "lower_mark_eV": -5.3, "upper_mark_eV": -0.7}, "Si 3p": {"electrons_per_atom": 2.6, "centre_eV": -4.39, "lower_mark_eV": -6.3, "upper_mark_eV": -1.6}}, "states_at_the_fermi_level_per_eV_per_atom": 0.51, "mean_states_per_eV_per_atom_in_ranges_from_the_fermi_level": {"−1.5 to 0 eV": 0.91, "−0.3 to 0 eV": 0.61, "0 to 0.3 eV": 0.51, "0 to 1.5 eV": 0.41}, "shares_at_the_fermi_level_percent": {"Rh 4d": 84, "Si 3p": 6, "Ba 5d": 2, "the rest": 8}, "states_at_the_fermi_level_per_eV_per_atom_of_its_element": {"Ba 5d": 0.19, "Rh 4d": 0.67, "Si 3p": 0.099}}, "structure": {"cell": {"a": 11.049, "c": 8.295}, "sites": [["Ba", "3a", 0, 0, 0], ["Rh", "18g", 0.3667, 0, 0.5], ["Rh", "18h", 0.0871, 0.9129, 0.3632], ["Si", "18h", 0.1446, 0.8554, 0.6154]], "relaxed_in": "r²SCAN", "starting_structure": "a calculated one from the Alexandria database"}, "ground_state": {"method": "r²SCAN", "program": "our DFT code", "energy_above_hull_meV_per_atom": 0, "magnetic_order": "none"}, "notes_on_the_results": {"notes": ["Within 1.5 eV of the Fermi level the density of states, per eV and atom and averaged over about 0.1 eV, is highest (1.33) at the lower end of that range. Within 1.5 eV of the Fermi level it is lowest (0.32) at +1.35 eV."]}, "run_times": {"this_property": ["Our DFT code, r²SCAN single point with density of states, 2 runs (19 atoms, 6×6×6 k-mesh, 11×11×11 k-mesh for the density of states): 35 to 40 s each on 16 vCPUs (AMD EPYC).", "Of these, the runs added for the analysis of the shells (methods run: r²SCAN) used 9.3 vCPU-minutes.", "Of these, the runs added for the analysis of the Fermi level (methods run: r²SCAN) used 11 vCPU-minutes.", "A calculation may also rest on runs that weren't added for it."]}}